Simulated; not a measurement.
{"subject": "A step of wet etching: the Ge–N bond of Ge(OH)₃–NHGeH₃, attacked in water by HF with H₃O⁺, with 3 further water molecules", "context": "The cluster is a free molecule that stands for one site of germanium oxynitride, with no lattice to hold it. The etchant is met in acidified HF. Clusters and etchants are crossed systematically, so this needn't be a workable etch, and one step's rate isn't a film's etch rate.", "cluster_smiles": "[OH][Ge:1]([OH])([OH])[NH:2][GeH3]", "etchant_smiles": "[FH:3].[OH3+]", "numbered_atoms": "1 is the centre, 2 leaves it, and 3 or an atom like it attacks. Protons on N, O, S and halogens are free to move, so the names are of the starting forms.", "total_charge": 1, "method": {"search": "A learned potential (OrbMol-v2), with a correction for the solvent that we fitted to DFT, searched at random for the complexes, intermediates and saddles, with protons passing directly or by way of the other molecules. It kept only paths on which the named etchant breaks the named bond, though a water may bind the centre too, and which leave the cluster's other bonds whole. So an attack by another of the molecules, on another bond or on a capping group may be faster. Most of that search ran on a quicker network that we taught to copy the potential, which then refined the lowest. All structures are closed shells, so no path by way of radicals, or of the solid's own electrons and holes, was searched.", "structures_and_vibrations": "B3LYP-D4 in PySCF, in a C-PCM continuum of water with SMD's radii (but at least 2 Å for metals), then converged the lowest candidates, followed each saddle downhill to both its ends by relaxations in short steps, and gave the vibrations, by differences of its forces. Its basis is def2-SVP on H to F, and def2-TZVP on heavier atoms without the main groups' f functions, with diffuse functions on N, chalcogens and halogens. Every structure, vibration and energy here is from DFT or beyond. ", "energies": "Final energies are single points by PySCF, in the def2-TZVPD basis with density fitting, in SMD's continuum of water at 25 °C, with SMD18's radii for Br and I and at least 2 Å for each metal. Elements past Kr have def2's scalar-relativistic core potentials, and there is no other relativity, no spin–orbit coupling and no counterpoise correction. The second continuum is C-PCM, with 1.2 times the van der Waals radii (1.32 Å for H, and at least 2.4 Å for metals) and no surface tensions. The values in a vacuum are on the same structures. There most ions with two or more negative charges don't bind their last electrons, which only the basis holds in. CCSD(T) is a composite estimate of its basis limit in a vacuum, with ωB97M-V's solvation energy added: Hartree–Fock in quadruple zeta, MP2's correlation extrapolated from triple and quadruple zeta (both by PySCF), and Psi4's DLPNO-CCSD(T) less its local MP2 in triple zeta, with its normal cut-offs, but for a tight one on pairs and looser ones on triples. The bases are jun-cc-pV(n+d)Z for H, B to F and Al to Cl, cc-pwCVnZ for the d block, and aug-cc-pwCVnZ less its highest diffuse shell for the heavier p block, with core potentials from Cu on. The d block's outer cores and the heavier p block's d shells are correlated, and other cores are frozen. On 14 small reactions of ours, the local approximation was 0.014 eV (0.6% of their mean size) from canonical CCSD(T) on average, and at most 0.04 eV (3%), and bound every complex a little too weakly.", "charges_and_bond_orders": "Charges, Wiberg's bond orders (both in intrinsic atomic orbitals) and frontier levels are ωB97M-V's in SMD. Atoms are numbered by their lines in that point's own structure, and angles are in degrees.", "free_energies": "A free energy adds to each method's energy the zero-point and thermal terms of a rigid rotor and harmonic oscillator, with Grimme's free-rotor entropy for soft modes, at 1 mol/L. Each state is the lowest arrangement that was found for it, with no symmetry number or entropy of conformers, so values are for one bond. Changes of conformer and of hydrogen bonds, the moves of protons away from an intermediate's centre or within the reactants' and products' complexes, and a metal's uptake of water are all taken to be fast.", "barriers_and_rates": "The barrier is the largest rise in free energy along the path, from the separate reactants, their complex, or any intermediate that is reached before that rise's top. B3LYP-D4, with estimated thermal terms, judges which minima off the path are so reached. But where such a minimum seemed deep enough to raise the barrier, and its way in lay within about 30 kJ/mol of that top, ωB97M-V at 25 °C settles it for all methods. Every method's barrier is along the path that is lowest by ωB97M-V, which needn't be its own lowest. Rates are Eyring's, with no tunnelling or recrossing. The continuum is that of pure water at 25 °C at every temperature, which is a rough stand-in for a hot or concentrated bath, and its own entropy is counted in the energy. Bringing molecules together costs a gas's entropy here, so a barrier from the separate reactants probably grows too fast with temperature, by roughly 15 kJ/mol in 100 K, and these rates give no reliable activation energy."}, "known_errors": "These calculations missed their check against measurements, in every method. On 31 measured rates of molecules in water, ωB97M-V's barriers are 13 kJ/mol (17%) off on average, which is over a hundredfold in rate. It orders 49 of 53 clearly different pairs of molecules' rates rightly, but its differences are about as far off as the measured ones are large. Against 19 etch rates of Si, Ge and their compounds, each taken as one site's barrier, it's 27 kJ/mol (30%) off, and orders only 16 of 21 clear pairs rightly, so it doesn't predict selectivities. Its 22 activation energies are 30 kJ/mol (51%) too low on average. No molecule tested an oxidation, fluoride's attack on Si, or any bond of Si or Ge but Si–O, and nothing tested HfO₂, ZrO₂, a low-k film or any III–V compound but AlN. In our own tests, three new searches in place of the one, with an earlier and less thorough way of following them up, moved 102 barriers by 4 kJ/mol (6%) on average, 13 of them by over 10, and by at most 26. Converging and vibrating the structures again in a triple-zeta basis on every atom moved 21 smaller cases' barriers by 1.2 kJ/mol (1.4%) on average, and by at most 4. The forces leave out the grid's response. Adding it, on a finer grid, moved 34 structures' free energies by 0.3 kJ/mol on average (0.4% of a typical barrier), and by at most 3.", "separate_reactants": {"about": "The zero of every level is the cluster alone at 1 mol/L, and the etchant together with its waters at 1 mol/L, each in the continuum. That leaves out the coming together of HF and H₃O⁺ from a dilute bath, whose free energy is +21 kJ/mol by ωB97M-V at 1 mol/L, from three waters round each.", "cluster": {"centre": "Ge2", "centre's_charge": 1.73, "centre's_neighbours": [{"atoms": "Ge2–N5", "group": "NH(Ge), which leaves", "length_ang": 1.799, "bond_order": 0.89, "charge": -1.09, "hydrogen_bonds_accepted": 0}, {"atoms": "Ge2–O1", "group": "OH", "length_ang": 1.791, "bond_order": 0.75, "charge": -0.88, "hydrogen_bonds_accepted": 0, "angle_from_the_leaving_atom": 118}, {"atoms": "Ge2–O3", "group": "OH", "length_ang": 1.788, "bond_order": 0.75, "charge": -0.88, "hydrogen_bonds_accepted": 0, "angle_from_the_leaving_atom": 105}, {"atoms": "Ge2–O4", "group": "OH", "length_ang": 1.788, "bond_order": 0.75, "charge": -0.88, "hydrogen_bonds_accepted": 0, "angle_from_the_leaving_atom": 115}], "highest_filled_eV": -9.652, "lowest_empty_eV": 0.614}, "etchant_with_its_waters": {"molecules": "HF + H₃O⁺ + 3 H₂O", "highest_filled_eV": -12.274, "imaginary_modes_counted_as_real_per_cm": ["30i"]}}, "mechanism": "associative: the centre takes a new group, and the bond breaks afterwards", "lowest_path_found": [{"point": "the reactants' complex", "molecules": "Ge₂H₈NO₃⁺ + HF + 4 H₂O", "free_energy_at_25_C_kJ_per_mol": {"ωB97M-V": -23.1, "PBE0-D3(BJ)": -26.1, "r²SCAN-D4": -23.4, "LC-ωPBE-D3(BJ)": -20.5, "ωB97M-V in C-PCM": -11.1}, "energy_without_thermal_terms_by_ωB97M-V_kJ_per_mol": -96.4, "centre": "Ge2", "centre's_charge": 1.77, "centre's_neighbours": [{"atoms": "Ge2–N5", "group": "NH₂(Ge), which leaves", "length_ang": 1.915, "bond_order": 0.63, "charge": -0.88, "hydrogen_bonds_accepted": 0}, {"atoms": "Ge2–O1", "group": "OH", "length_ang": 1.768, "bond_order": 0.8, "charge": -0.85, "hydrogen_bonds_accepted": 0, "angle_from_the_leaving_atom": 107}, {"atoms": "Ge2–O3", "group": "OH", "length_ang": 1.766, "bond_order": 0.79, "charge": -0.84, "hydrogen_bonds_accepted": 1, "angle_from_the_leaving_atom": 104}, {"atoms": "Ge2–O4", "group": "OH", "length_ang": 1.753, "bond_order": 0.85, "charge": -0.87, "hydrogen_bonds_accepted": 0, "angle_from_the_leaving_atom": 110}]}, {"point": "saddle 1", "what": "Between the two ends of its descents, Ge2–F7 forms and H21 moves from F7 to O11.", "unstable_mode_per_cm": "130i", "that_mode_mostly_changes": ["Ge2–F7", "O11–H21", "F7–H21"], "free_energy_at_25_C_kJ_per_mol": {"ωB97M-V": -18.5, "PBE0-D3(BJ)": -11.8, "r²SCAN-D4": -19.1, "LC-ωPBE-D3(BJ)": -10.7, "ωB97M-V in C-PCM": -20.1}, "energy_without_thermal_terms_by_ωB97M-V_kJ_per_mol": -87.8, "centre": "Ge2", "centre's_charge": 1.73, "centre's_neighbours": [{"atoms": "Ge2–N5", "group": "NH₂(Ge), which leaves", "length_ang": 1.95, "bond_order": 0.58, "charge": -0.86, "hydrogen_bonds_accepted": 0}, {"atoms": "Ge2–O1", "group": "OH", "length_ang": 1.776, "bond_order": 0.78, "charge": -0.86, "hydrogen_bonds_accepted": 0, "angle_from_the_leaving_atom": 94}, {"atoms": "Ge2–O3", "group": "OH", "length_ang": 1.763, "bond_order": 0.8, "charge": -0.88, "hydrogen_bonds_accepted": 0, "angle_from_the_leaving_atom": 101}, {"atoms": "Ge2–O4", "group": "OH", "length_ang": 1.764, "bond_order": 0.81, "charge": -0.87, "hydrogen_bonds_accepted": 0, "angle_from_the_leaving_atom": 99}, {"atoms": "Ge2–F7", "group": "FH", "length_ang": 2.423, "bond_order": 0.15, "charge": -0.57, "hydrogen_bonds_accepted": 0, "angle_from_the_leaving_atom": 172}], "other_changing_bonds": [{"atoms": "F7–H21", "length_ang": 1.107, "bond_order": 0.44}, {"atoms": "O11–H21", "length_ang": 1.246, "bond_order": 0.38}]}, {"point": "intermediate 1", "what": "an adduct", "molecules": "Ge₂H₈NO₃F + H₃O⁺ + 3 H₂O", "free_energy_at_25_C_kJ_per_mol": {"ωB97M-V": -52.0, "PBE0-D3(BJ)": -47.3, "r²SCAN-D4": -56.1, "LC-ωPBE-D3(BJ)": -46.8, "ωB97M-V in C-PCM": -44.2}, "energy_without_thermal_terms_by_ωB97M-V_kJ_per_mol": -135.5, "centre": "Ge2", "centre's_charge": 1.75, "centre's_neighbours": [{"atoms": "Ge2–N5", "group": "NH₂(Ge), which leaves", "length_ang": 2.004, "bond_order": 0.52, "charge": -0.86, "hydrogen_bonds_accepted": 0}, {"atoms": "Ge2–O1", "group": "OH", "length_ang": 1.788, "bond_order": 0.76, "charge": -0.87, "hydrogen_bonds_accepted": 0, "angle_from_the_leaving_atom": 90}, {"atoms": "Ge2–O3", "group": "OH", "length_ang": 1.805, "bond_order": 0.7, "charge": -0.83, "hydrogen_bonds_accepted": 1, "angle_from_the_leaving_atom": 89}, {"atoms": "Ge2–O4", "group": "OH", "length_ang": 1.817, "bond_order": 0.68, "charge": -0.82, "hydrogen_bonds_accepted": 1, "angle_from_the_leaving_atom": 89}, {"atoms": "Ge2–F7", "group": "F", "length_ang": 1.88, "bond_order": 0.47, "charge": -0.6, "hydrogen_bonds_accepted": 1, "angle_from_the_leaving_atom": 178}]}, {"point": "saddle 2", "what": "Between the two ends of its descents, Ge2–N5 breaks.", "unstable_mode_per_cm": "137i", "that_mode_mostly_changes": ["Ge2–N5"], "free_energy_at_25_C_kJ_per_mol": {"ωB97M-V": 4.3, "PBE0-D3(BJ)": 7.4, "r²SCAN-D4": 1.2, "LC-ωPBE-D3(BJ)": 11.7, "ωB97M-V in C-PCM": 17.5}, "energy_without_thermal_terms_by_ωB97M-V_kJ_per_mol": -73.0, "centre": "Ge2", "centre's_charge": 1.84, "centre's_neighbours": [{"atoms": "Ge2–N5", "group": "NH₂(Ge), which leaves", "length_ang": 2.934, "bond_order": 0.08, "charge": -0.94, "hydrogen_bonds_accepted": 1}, {"atoms": "Ge2–O1", "group": "OH", "length_ang": 1.761, "bond_order": 0.81, "charge": -0.85, "hydrogen_bonds_accepted": 0, "angle_from_the_leaving_atom": 70}, {"atoms": "Ge2–O3", "group": "OH", "length_ang": 1.765, "bond_order": 0.78, "charge": -0.82, "hydrogen_bonds_accepted": 1, "angle_from_the_leaving_atom": 82}, {"atoms": "Ge2–O4", "group": "OH", "length_ang": 1.772, "bond_order": 0.76, "charge": -0.82, "hydrogen_bonds_accepted": 1, "angle_from_the_leaving_atom": 81}, {"atoms": "Ge2–F7", "group": "F", "length_ang": 1.768, "bond_order": 0.61, "charge": -0.58, "hydrogen_bonds_accepted": 0, "angle_from_the_leaving_atom": 171}]}, {"point": "the products' complex", "molecules": "GeH₃O₃F + GeH₆N⁺ + 4 H₂O", "free_energy_at_25_C_kJ_per_mol": {"ωB97M-V": -67.8, "PBE0-D3(BJ)": -64.9, "r²SCAN-D4": -65.1, "LC-ωPBE-D3(BJ)": -61.7, "ωB97M-V in C-PCM": -62.1}, "energy_without_thermal_terms_by_ωB97M-V_kJ_per_mol": -145.9, "centre": "Ge2", "centre's_charge": 1.84, "centre's_neighbours": [{"atoms": "Ge2–N5", "group": "NH₃(Ge), which leaves", "length_ang": 3.77, "bond_order": 0, "charge": -0.73, "hydrogen_bonds_accepted": 0}, {"atoms": "Ge2–O1", "group": "OH", "length_ang": 1.759, "bond_order": 0.8, "charge": -0.87, "hydrogen_bonds_accepted": 1}, {"atoms": "Ge2–O3", "group": "OH", "length_ang": 1.768, "bond_order": 0.78, "charge": -0.85, "hydrogen_bonds_accepted": 1}, {"atoms": "Ge2–O4", "group": "OH", "length_ang": 1.755, "bond_order": 0.83, "charge": -0.88, "hydrogen_bonds_accepted": 0}, {"atoms": "Ge2–F7", "group": "F", "length_ang": 1.76, "bond_order": 0.63, "charge": -0.57, "hydrogen_bonds_accepted": 0}]}], "barrier": {"at_25_C_kJ_per_mol": {"ωB97M-V": 56.3, "PBE0-D3(BJ)": 54.7, "r²SCAN-D4": 57.3, "LC-ωPBE-D3(BJ)": 58.5, "ωB97M-V in C-PCM": 61.7}, "range_over_the_methods_kJ_per_mol": 7.0, "that_range_as_percent_of_ωB97M-V's_barrier": 12, "by_ωB97M-V_it_runs": "from intermediate 1 to saddle 2", "its_parts_by_ωB97M-V_kJ_per_mol": {"energy_in_a_vacuum": 101.7, "the_continuum": -39.2, "zero_point_energy": -6.4, "thermal_enthalpy": 0.5, "minus_T_times_entropy": -0.3}, "the_same_rise_by_the_structures'_B3LYP-D4_kJ_per_mol": 59.4}, "rates": [{"celsius": 25, "barrier_by_ωB97M-V_kJ_per_mol": 56.3, "log10_of_the_rate_per_second_with_1_mol_per_L_of_etchant_with_its_parts_together": {"ωB97M-V": 2.9, "PBE0-D3(BJ)": 3.2, "r²SCAN-D4": 2.8, "LC-ωPBE-D3(BJ)": 2.5, "ωB97M-V in C-PCM": 2.0}}, {"celsius": 80, "barrier_by_ωB97M-V_kJ_per_mol": 56.4, "log10_of_the_rate_per_second_with_1_mol_per_L_of_etchant_with_its_parts_together": {"ωB97M-V": 4.5, "PBE0-D3(BJ)": 4.8, "r²SCAN-D4": 4.4, "LC-ωPBE-D3(BJ)": 4.2, "ωB97M-V in C-PCM": 3.7}}], "net_reaction": {"about": "That bond's reaction with the neutral reagent, between separate molecules in the continuum with no explicit water, each at 1 mol/L but for water, which is pure. Against eight measured equilibria, ωB97M-V's net reactions are 28 kJ/mol (109%) too favourable for the four in which HF replaces a borate's OH, and 6 (47%) off on average for the rest. Against the NBS tables (Wagman et al., J. Phys. Chem. Ref. Data 11, Suppl. 2, 1982), ωB97M-V in SMD hydrates a lone HF 14 kJ/mol (43%) too weakly, and a water 4 kJ/mol (16%) too strongly, which by itself makes the side with HF too high.", "smiles": "F + [OH][Ge]([OH])([OH])[NH][GeH3] >> [NH2][GeH3] + [OH][Ge]([OH])([OH])[F]", "free_energy_at_25_C_kJ_per_mol": {"ωB97M-V": -36.4, "PBE0-D3(BJ)": -34.4, "r²SCAN-D4": -42.7, "LC-ωPBE-D3(BJ)": -32.5, "CCSD(T)": -31.4, "ωB97M-V in C-PCM": -36.1}, "energy_without_thermal_terms_by_ωB97M-V_kJ_per_mol": -31.1}, "starts_in_the_search": 8212, "series": ["Ge(OH)₃ bound to a bridge or a halogen, in which what changes is the group that leaves", "Ge(OH)₃–NHGeH₃ with each etchant"], "structures_ang": {"the separate cluster": ["O -1.308 0.657 2.060", "Ge -0.188 0.834 0.674", "O -1.070 1.335 -0.799", "O 0.800 2.167 1.340", "N 0.746 -0.618 0.169", "Ge 0.477 -1.714 -1.323", "H -1.903 -0.102 1.950", "H -1.661 2.088 -0.641", "H 1.546 2.388 0.760", "H 1.290 -1.045 0.919", "H 1.570 -2.789 -1.235", "H 0.629 -0.851 -2.586", "H -0.927 -2.350 -1.288"], "the reactants' complex": ["O -0.313 -2.512 2.236", "Ge 0.031 -1.097 1.233", "O -1.235 -0.700 0.067", "O 0.453 0.169 2.368", "N 1.541 -1.542 0.143", "Ge 1.303 -2.710 -1.436", "F 2.746 0.844 -0.630", "O 0.916 2.285 -1.046", "O -2.832 1.348 0.838", "O -0.390 2.515 1.319", "O -0.807 0.666 -2.303", "H -0.553 -3.298 1.717", "H -1.874 -0.014 0.399", "H 0.214 1.076 2.033", "H 1.998 -0.654 -0.171", "H 0.858 -1.752 -2.535", "H 0.236 -3.708 -0.989", "H 2.694 -3.309 -1.632", "H -0.932 0.061 -1.535", "H 0.275 1.737 -1.582", "H 1.922 1.514 -0.813", "H 0.452 2.451 -0.184", "H -3.426 1.220 1.595", "H -3.396 1.683 0.122", "H -0.401 3.338 1.831", "H -1.333 2.260 1.176", "H 2.229 -1.999 0.759", "H -0.375 0.125 -2.982"], "saddle 1": ["O -0.025 -1.730 -2.164", "Ge -0.377 -1.286 -0.481", "O 0.878 -0.390 0.373", "O -2.055 -1.075 0.021", "N -0.075 -3.082 0.216", "Ge 1.773 -3.662 0.572", "F -0.787 0.803 -1.637", "O -0.162 1.773 1.642", "O 1.160 3.679 0.212", "O -2.736 1.503 0.713", "O 1.005 2.287 -1.992", "H -0.153 -0.960 -2.743", "H 0.520 0.404 0.853", "H -2.305 -0.132 0.181", "H -0.606 -3.180 1.091", "H 2.124 -2.980 1.892", "H 2.564 -3.158 -0.633", "H 1.663 -5.184 0.661", "H 1.133 2.844 -1.156", "H -1.116 1.743 1.386", "H 0.067 1.490 -1.796", "H -0.145 1.752 2.611", "H 2.060 3.788 0.559", "H 0.712 3.052 0.833", "H -2.971 2.116 -0.002", "H -3.472 1.553 1.344", "H -0.500 -3.753 -0.438", "H 1.827 1.786 -2.118"], "intermediate 1": ["O -0.085 -3.015 1.107", "Ge 0.083 -1.325 0.546", "O -0.947 0.001 1.208", "O 1.263 -0.926 -0.777", "N -1.313 -1.653 -0.853", "Ge -3.187 -1.747 -0.319", "F 1.402 -0.972 1.839", "O 2.305 2.863 -0.398", "O 2.892 1.310 1.729", "O 0.746 1.434 -1.789", "O -1.538 1.851 -0.718", "H 0.511 -3.192 1.852", "H -0.534 0.417 1.983", "H 2.164 -0.838 -0.423", "H -1.066 -2.525 -1.335", "H -3.184 -2.397 1.063", "H -3.664 -0.296 -0.323", "H -3.852 -2.609 -1.397", "H 2.340 0.501 1.799", "H 1.400 2.045 -1.256", "H 3.145 3.061 -0.842", "H -1.230 -0.917 -1.565", "H 2.786 1.764 2.579", "H 2.541 2.307 0.394", "H 0.958 0.492 -1.483", "H -0.202 1.630 -1.430", "H -1.439 1.221 0.039", "H -2.293 1.517 -1.229"], "saddle 2": ["O 0.354 -1.890 2.250", "Ge 1.426 -0.624 1.657", "O 0.823 1.034 1.574", "O 2.396 -0.898 0.200", "N -0.741 -1.066 -0.271", "Ge -0.649 -2.534 -1.444", "F 2.622 -0.578 2.958", "O -1.833 1.342 1.813", "O -1.776 2.242 -0.816", "O 1.811 0.376 -2.163", "O 0.775 2.231 -0.760", "H -0.329 -1.962 1.549", "H -0.157 1.108 1.753", "H 2.800 -1.782 0.168", "H -0.387 -0.222 -0.725", "H -1.323 -3.707 -0.715", "H -1.364 -2.245 -2.781", "H 0.841 -2.812 -1.690", "H -1.944 1.958 0.114", "H 1.180 -0.122 -2.705", "H -2.133 1.962 2.498", "H -1.711 -0.863 -0.015", "H -2.183 3.118 -0.901", "H -2.321 0.519 1.982", "H 2.029 -0.212 -1.401", "H 1.146 1.522 -1.415", "H 0.901 1.823 0.156", "H -0.251 2.283 -0.871"], "the products' complex": ["O 0.702 -1.113 -1.635", "Ge -1.036 -0.843 -1.668", "O -1.543 0.760 -1.123", "O -1.872 -2.188 -0.910", "N 1.376 -1.470 1.161", "Ge 1.845 0.347 1.722", "F -1.552 -0.891 -3.350", "O 0.236 2.841 -1.538", "O 2.191 1.030 -2.083", "O -2.002 0.807 1.555", "O -1.414 -1.870 1.742", "H 1.307 -1.509 0.126", "H -1.730 0.789 -0.145", "H 0.440 -1.740 1.524", "H 2.064 -2.163 1.475", "H 3.267 0.539 1.199", "H 0.797 1.216 1.037", "H 1.733 0.301 3.245", "H -0.461 2.154 -1.419", "H 1.547 1.771 -1.947", "H -0.066 3.384 -2.281", "H 1.254 -0.298 -1.845", "H 2.472 1.100 -3.008", "H -1.882 -2.373 2.426", "H -2.867 1.152 1.830", "H -1.347 1.370 1.999", "H -1.706 -0.933 1.833", "H -1.753 -2.169 0.078"]}, "run_times": ["search by a learned potential (OrbMol-v2) plus a model of solvation (28 atoms): 688 s on 32 vCPUs (Intel Xeon).", "convergence of saddles, with the descents to their ends, by B3LYP-D4 in C-PCM water, in PySCF, 2 runs (28 atoms): 763 to 858 s each on 8 vCPUs (AMD EPYC, Intel Xeon).", "relaxation of the lowest candidates by B3LYP-D4 in C-PCM water, in PySCF, 3 runs (28 atoms): 396 to 634 s each on 8 vCPUs (AMD EPYC, Intel Xeon).", "vibrations by B3LYP-D4 in C-PCM water, in PySCF, 5 runs (28 atoms): 654 to 1,229 s each on 32 vCPUs (AMD EPYC, Intel Xeon).", "search by a learned potential (OrbMol-v2) plus a model of solvation, 2 runs (13 to 15 atoms): 124 to 392 s each on 16 vCPUs (AMD EPYC).", "relaxation of the lowest candidates by B3LYP-D4 in C-PCM water, in PySCF, 5 runs (2 to 15 atoms): 12 to 240 s each on 4 vCPUs (AMD EPYC, Intel Xeon).", "vibrations by B3LYP-D4 in C-PCM water, in PySCF (13 atoms): 156 s on 16 vCPUs (AMD EPYC).", "vibrations by B3LYP-D4 in C-PCM water, in PySCF, 4 runs (2 to 15 atoms): 7 to 311 s each on 4 vCPUs (AMD EPYC, Intel Xeon).", "search by a learned potential (OrbMol-v2) plus a model of solvation, 3 runs (2 to 8 atoms): 11 to 182 s each on 4 vCPUs (AMD EPYC, Intel Xeon).", "def2-TZVPD single points in PySCF, in four functionals in SMD water, and in ωB97M-V also in C-PCM and a vacuum, 5 runs (28 atoms): 618 to 741 s each on 8 vCPUs (AMD EPYC).", "def2-TZVPD single points in PySCF, in four functionals in SMD water, and in ωB97M-V also in C-PCM and a vacuum, 5 runs (2 to 15 atoms): 11 to 219 s each on 4 vCPUs (AMD EPYC, Intel Xeon)."]}